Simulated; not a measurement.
{"material": "amorphous SiO₂/largely crystalline HfO₂ with an oxide layer of 50% Ca and 50% Ga", "family": "dipole layers between amorphous silica and largely crystalline hafnia", "design": {"dopant": "Ca", "codopant": "Ga", "share": 50}, "added_cations_1e14_per_cm2": {"Ca": 3.63, "Ga": 3.63}, "method": "Learned potentials made this structure. NEP89 quenched the two films, and PET-MAD relaxed them, and then, with every mass set to 25 u, melted the middle of the stack at 5000 K, held it at 3200 K for 4.5 ps, cooled it to 1400 K in 9 ps and then to 100 K, and relaxed it. r²SCAN at 500 eV (PAW, Γ point, dipole correction) then relaxed it for up to 12 steps, towards 0.12 eV/Å. Atoms tagged 0 stayed where the potentials put them, and those tagged 2 moved as one body. The undoped stacks' and crystalline oxides' values were calculated beforehand in the DFT code, with the same PAW files. A threshold shift is the vacuum step of a blank, which is the same stack with a layer of HfO₂, less this stack's.", "check_against_measurements": "This method missed its check: for six elements, differences between mean shifts were 0.32 V off, where 0.25 was allowed and predicting no change gives 0.44. That supports a large change's direction, and not its size. The other quantities are unchecked. No measured shift was compared for Ca. No measured shift was compared for Ga.", "limits": "There is no silicon channel, gate metal or fixed charge, and the layer was put at the interface by hand. The potentials have no explicit long-range electrostatics. PET-MAD's energies favour large dipoles more than r²SCAN's do, so it probably exaggerates differences between layers. The slab's free faces can set its gap. The melt's height is fixed by an assumed volume for each oxide, which the added thickness mostly repeats.", "note": "This is one small glass. Its step scatters from glass to glass by 0.6 to 1.2 V, depending on the layer, so only the mean of many is a prediction. A state's shares are as the DFT code divides it among the atoms, and another division would give other shares.", "zero_of_the_shifts": "The blank only adds HfO₂ to HfO₂, which should shift nothing, yet its vacuum step lies 0.26 ± 0.05 V from that of the stack with no layer, for an unknown cause. So the zero of these shifts is unsure by about that much, and those from the blank were mostly more negative than the measured ones.", "threshold_shift_of_all_cells_V": {"mean": -0.454, "standard_error": 0.081, "cells": 127, "mean_from_the_stack_with_no_layer": -0.193}, "r2SCAN": {"vacuum_step_hafnia_less_silica_eV": -1.611, "slab_gap_eV": 3.547, "highest_filled_state_shares": {"Si": 0.04, "O": 0.94, "Hf": 0.0, "Ga": 0.0, "Ca": 0.02}, "lowest_empty_state_shares": {"Si": 0.0, "O": 0.39, "Hf": 0.61, "Ga": 0.0, "Ca": 0.0}, "threshold_shift_V": 0.192, "largest_force_left_eV_per_angstrom": 0.184, "dopants": {"Ca": {"effective_coordination_number": 5.31, "oxygen_bond_angstrom": 2.363, "share_of_its_oxygens_on_Si": 0.6, "share_of_its_oxygens_on_Hf": 0.35}, "Ga": {"effective_coordination_number": 3.68, "oxygen_bond_angstrom": 1.824, "share_of_its_oxygens_on_Si": 0.42, "share_of_its_oxygens_on_Hf": 0.33}}, "Si_O_Si_bridges": 44, "oxygens_on_one_Si": 9, "O_O_bonds": 0}, "structure_from_the_learned_potentials": {"cell_angstrom": [10.5, 10.5, 29.0], "elements": "Si O O Si Si Si Si O O Si Si O Si O O O O O O Si O O Si O O O O Si O Si O Si O O O O O O Si O O O Si O Si O Si Si O Si O Si Si O O Si O O O O O O O Si O Si O O O O O O O O O Hf Hf Hf O O O Hf O Hf O Hf O Hf Hf Hf O O O Hf O O Hf Hf O O Hf Hf O O O Hf O O Hf O O Hf O O O O O Hf Hf O O Hf O O Hf O O Hf Hf O O O O O O O O O O O Hf O O O Ga Ga Ga Ca O O Ca O Ca Ga O O O Ca O O O O", "tags": "000110000011010101110110011001011111011101001111100011011110010010101010121212222212222122112112112121211122111211212122112212222111211211211122111111111111111111", "positions_angstrom": [[0.76, 0.581, 6.118], [4.452, 4.374, 8.284], [8.65, 3.185, 7.007], [2.096, 10.134, 16.007], [8.957, 4.182, 10.654], [4.683, 7.5, 6.817], [5.706, 1.906, 6.21], [0.191, 9.733, 6.825], [2.17, 0.05, 5.465], [8.631, 1.666, 6.418], [6.283, 6.972, 10.703], [3.324, 5.961, 10.089], [9.533, 9.768, 7.967], [0.473, 1.478, 13.032], [4.379, 6.017, 6.204], [8.966, 5.567, 11.428], [1.183, 1.844, 7.043], [2.41, 3.374, 11.386], [9.81, 3.082, 11.457], [8.825, 9.69, 12.143], [5.341, 3.475, 5.946], [5.557, 10.381, 9.901], [6.383, 3.217, 11.521], [3.704, 10.429, 7.72], [3.813, 7.754, 8.173], [1.142, 1.399, 10.47], [7.474, 3.596, 10.415], [9.352, 4.511, 7.611], [2.787, 3.875, 6.307], [10.146, 0.87, 14.308], [4.206, 8.718, 5.827], [9.974, 6.804, 11.774], [10.457, 9.623, 9.308], [9.009, 8.114, 11.994], [9.089, 1.718, 15.122], [7.185, 9.72, 11.99], [7.197, 1.58, 5.668], [6.523, 6.693, 12.253], [4.514, 4.882, 9.798], [5.891, 5.652, 9.84], [8.646, 0.603, 7.66], [4.87, 3.745, 10.985], [1.56, 3.396, 7.254], [2.054, 3.38, 8.8], [3.606, 7.564, 9.769], [0.346, 6.426, 13.022], [0.832, 8.767, 10.403], [2.35, 2.446, 10.08], [4.95, 7.94, 10.595], [7.62, 7.162, 7.966], [9.89, 1.242, 5.425], [4.726, 0.668, 8.75], [5.914, 0.089, 11.522], [8.947, 8.05, 15.556], [8.622, 8.436, 7.963], [10.384, 1.592, 11.488], [7.42, 7.359, 9.606], [3.654, 1.525, 9.725], [6.687, 3.809, 12.972], [9.582, 4.357, 9.207], [0.354, 4.46, 6.976], [0.772, 9.49, 11.832], [4.675, 0.869, 5.491], [4.265, 4.461, 6.66], [9.197, 0.525, 11.252], [3.661, 10.243, 6.095], [2.451, 8.63, 10.108], [8.454, 5.859, 7.382], [1.941, 3.466, 18.256], [5.608, 1.663, 7.827], [6.311, 1.64, 11.625], [6.298, 7.531, 7.079], [4.489, 5.007, 19.838], [6.471, 1.526, 23.573], [6.23, 8.424, 16.069], [5.033, 1.525, 22.047], [6.108, 1.522, 17.764], [10.289, 5.02, 22.043], [6.146, 10.274, 21.76], [8.916, 5.019, 23.511], [3.62, 6.78, 21.568], [10.283, 1.524, 22.044], [9.93, 3.073, 17.902], [5.031, 8.526, 22.053], [3.618, 10.278, 21.565], [7.619, 10.273, 23.145], [8.878, 3.265, 21.56], [3.516, 6.937, 19.457], [7.621, 6.773, 23.145], [7.622, 3.27, 23.143], [4.885, 10.292, 17.945], [9.964, 6.835, 17.96], [3.66, 8.53, 23.525], [0.505, 4.944, 17.895], [7.343, 6.55, 17.739], [8.871, 6.775, 21.561], [3.515, 10.35, 19.413], [8.655, 10.28, 19.387], [1.219, 8.525, 23.572], [9.945, 4.98, 19.797], [2.369, 6.775, 23.15], [8.559, 3.251, 19.403], [6.154, 3.273, 21.752], [7.474, 1.543, 19.448], [10.269, 10.256, 18.098], [3.531, 3.122, 19.451], [0.905, 3.272, 21.752], [6.477, 5.021, 23.573], [0.799, 1.597, 18.363], [2.316, 0.393, 17.469], [4.848, 6.787, 17.995], [2.37, 3.272, 23.146], [4.801, 1.529, 19.847], [2.299, 8.704, 19.416], [0.898, 6.774, 21.759], [4.769, 8.586, 19.899], [0.896, 10.276, 21.759], [8.599, 6.753, 19.439], [2.366, 10.276, 23.149], [8.912, 8.525, 23.515], [7.328, 4.983, 19.74], [6.057, 8.596, 18.011], [3.662, 1.525, 23.521], [3.627, 3.271, 21.564], [6.013, 4.999, 18.23], [6.146, 6.776, 21.762], [1.225, 5.022, 23.572], [10.283, 8.525, 22.045], [5.038, 5.022, 22.048], [10.487, 5.003, 16.054], [0.817, 0.375, 15.317], [7.511, 8.514, 19.49], [8.868, 10.275, 21.558], [4.819, 3.254, 17.903], [2.24, 1.448, 19.777], [6.472, 8.524, 23.575], [3.591, 2.115, 13.619], [3.313, 10.199, 14.977], [1.219, 1.528, 23.574], [9.991, 1.541, 19.939], [0.718, 8.364, 18.233], [7.307, 3.435, 17.623], [3.665, 5.024, 23.517], [8.912, 1.52, 23.518], [3.583, 3.695, 12.733], [5.971, 5.451, 13.492], [4.664, 0.889, 14.413], [7.742, 10.054, 15.443], [1.592, 8.624, 16.392], [4.168, 5.18, 13.499], [2.506, 0.159, 12.559], [0.3, 7.226, 10.417], [8.555, 3.818, 15.476], [7.5, 7.076, 15.833], [4.797, 10.379, 12.693], [1.924, 6.37, 18.416], [6.919, 5.522, 15.114], [0.335, 7.034, 15.014], [9.247, 10.129, 13.686], [5.917, 1.203, 15.736], [9.988, 8.471, 19.94], [7.44, 10.316, 17.695]]}, "structure_after_r2SCAN": {"cell_angstrom": [10.5, 10.5, 29.0], "elements": "Si O O Si Si Si Si O O Si Si O Si O O O O O O Si O O Si O O O O Si O Si O Si O O O O O O Si O O O Si O Si O Si Si O Si O Si Si O O Si O O O O O O O Si O Si O O O O O O O O O Hf Hf Hf O O O Hf O Hf O Hf O Hf Hf Hf O O O Hf O O Hf Hf O O Hf Hf O O O Hf O O Hf O O Hf O O O O O Hf Hf O O Hf O O Hf O O Hf Hf O O O O O O O O O O O Hf O O O Ga Ga Ga Ca O O Ca O Ca Ga O O O Ca O O O O", "tags": "000110000011010101110110011001011111011101001111100011011110010010101010121212222212222122112112112121211122111211212122112212222111211211211122111111111111111111", "positions_angstrom": [[0.76, 0.581, 6.118], [4.452, 4.374, 8.284], [8.65, 3.185, 7.007], [1.68, 10.124, 15.686], [8.853, 4.098, 10.593], [4.683, 7.5, 6.817], [5.706, 1.906, 6.21], [0.191, 9.733, 6.825], [2.17, 0.05, 5.465], [8.631, 1.666, 6.418], [6.239, 6.952, 10.74], [3.292, 5.946, 10.067], [9.533, 9.768, 7.967], [0.43, 1.397, 12.936], [4.379, 6.017, 6.204], [8.769, 5.499, 11.34], [1.183, 1.844, 7.043], [2.233, 3.424, 11.257], [9.755, 3.06, 11.417], [8.995, 9.586, 12.055], [5.341, 3.475, 5.946], [5.62, 10.407, 9.885], [6.282, 3.16, 11.505], [3.704, 10.429, 7.72], [3.813, 7.754, 8.173], [1.107, 1.331, 10.415], [7.396, 3.437, 10.375], [9.352, 4.511, 7.611], [2.787, 3.875, 6.307], [9.947, 0.89, 14.144], [4.206, 8.718, 5.827], [9.848, 6.703, 11.559], [10.476, 9.636, 9.264], [8.862, 7.993, 11.807], [8.647, 1.666, 14.553], [7.26, 9.768, 12.114], [7.197, 1.58, 5.668], [6.361, 6.703, 12.327], [4.471, 4.845, 9.808], [5.86, 5.58, 9.972], [8.646, 0.603, 7.66], [4.767, 3.654, 10.949], [1.56, 3.396, 7.254], [2.054, 3.38, 8.8], [3.577, 7.537, 9.76], [0.347, 6.368, 12.713], [0.718, 8.633, 10.286], [2.3, 2.405, 10.04], [4.916, 7.934, 10.572], [7.62, 7.162, 7.966], [9.89, 1.242, 5.425], [4.726, 0.668, 8.75], [5.954, 0.031, 11.527], [8.39, 7.88, 14.923], [8.622, 8.436, 7.963], [10.334, 1.579, 11.416], [7.341, 7.329, 9.591], [3.609, 1.458, 9.741], [6.595, 3.874, 12.909], [9.582, 4.357, 9.207], [0.354, 4.46, 6.976], [0.465, 9.333, 11.725], [4.675, 0.869, 5.491], [4.265, 4.461, 6.66], [9.154, 0.507, 11.186], [3.661, 10.243, 6.095], [2.375, 8.562, 10.189], [8.454, 5.859, 7.382], [1.495, 3.385, 17.728], [5.608, 1.663, 7.827], [6.193, 1.606, 11.767], [6.298, 7.531, 7.079], [4.023, 4.921, 19.303], [5.963, 1.44, 23.072], [5.734, 8.396, 15.599], [4.524, 1.439, 21.546], [5.698, 1.426, 17.35], [9.78, 4.934, 21.542], [5.637, 10.188, 21.259], [8.407, 4.933, 23.01], [3.111, 6.694, 21.067], [9.775, 1.438, 21.543], [9.476, 2.982, 17.397], [4.522, 8.44, 21.552], [3.109, 10.192, 21.064], [7.11, 10.187, 22.644], [8.369, 3.178, 21.059], [3.082, 6.825, 18.93], [7.113, 6.686, 22.644], [7.113, 3.183, 22.642], [4.492, 10.218, 17.507], [9.502, 6.764, 17.448], [3.151, 8.444, 23.024], [0.043, 4.845, 17.391], [6.883, 6.61, 17.336], [8.363, 6.688, 21.059], [3.066, 10.267, 18.939], [8.221, 10.192, 18.889], [0.711, 8.439, 23.071], [9.476, 4.897, 19.297], [1.86, 6.688, 22.648], [8.097, 3.168, 18.895], [5.646, 3.187, 21.251], [7.027, 1.442, 18.993], [9.871, 10.143, 17.667], [3.079, 3.048, 18.926], [0.396, 3.186, 21.251], [5.968, 4.934, 23.072], [0.362, 1.505, 17.845], [2.018, 0.232, 17.159], [4.384, 6.717, 17.457], [1.862, 3.186, 22.645], [4.34, 1.457, 19.365], [1.867, 8.588, 18.974], [0.389, 6.688, 21.258], [4.322, 8.476, 19.402], [0.387, 10.189, 21.258], [8.138, 6.676, 18.95], [1.858, 10.19, 22.648], [8.403, 8.438, 23.014], [6.851, 4.894, 19.138], [5.631, 8.527, 17.57], [3.153, 1.439, 23.02], [3.118, 3.185, 21.063], [5.576, 4.922, 17.554], [5.638, 6.689, 21.26], [0.716, 4.936, 23.071], [9.774, 8.439, 21.544], [4.529, 4.936, 21.547], [9.981, 4.917, 15.575], [0.475, 0.732, 15.405], [7.061, 8.461, 19.079], [8.359, 10.189, 21.057], [4.379, 3.147, 17.385], [1.779, 1.392, 19.296], [5.963, 8.438, 23.074], [3.355, 1.936, 13.266], [2.819, 10.154, 14.57], [0.71, 1.442, 23.073], [9.536, 1.474, 19.428], [0.291, 8.251, 17.811], [6.881, 3.294, 17.128], [3.156, 4.937, 23.016], [8.403, 1.433, 23.017], [3.325, 3.604, 12.646], [5.618, 5.399, 13.396], [4.347, 0.72, 14.136], [7.316, 9.938, 14.811], [1.035, 8.65, 15.918], [3.854, 5.1, 13.394], [2.423, -0.072, 12.17], [0.137, 7.131, 10.164], [8.045, 3.702, 15.035], [6.964, 7.021, 15.441], [4.731, 10.186, 12.556], [1.466, 6.299, 17.889], [6.214, 5.349, 15.194], [-0.134, 6.992, 14.66], [9.41, 9.928, 13.638], [5.612, 1.122, 15.344], [9.534, 8.364, 19.458], [7.056, 10.206, 17.198]]}, "run_times": ["melt and quench of 2 cells with the learned potential PET-MAD, 64 runs (162 atoms): 1,924 to 5,153 s each on 4 vCPUs (AMD EPYC, Intel Xeon).", "r²SCAN relaxation, 127 runs (162 atoms): 104 to 951 s each on 16 vCPUs (AMD EPYC, Intel Xeon).", "HSE06 single point, 4 runs (162 atoms): 453 to 1,264 s each on 16 vCPUs (AMD EPYC, Intel Xeon)."]}